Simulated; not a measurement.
{"formula": "Ni2Cu2AuZn2", "space_group": "C2/m", "property": "plasma frequency and Fermi velocity", "method": {"name": "r²SCAN", "program": "The DFT code and BoltzTraP2 26.3.1", "known_error": "In our tests on 28 metals, its plasma frequencies missed the measured ones by 13% in the median and were mostly too high, most of all in the magnets Fe and FeSn, at 1.7 and 2.6 times the measured."}, "notes": ["BoltzTraP2 interpolated the bands from 1691 irreducible k-points. The sums over the Fermi surface are at 300 K, without spin–orbit coupling. The plasma frequency is Drude's, unscreened. All electrons are taken to have one mean free path λ, which isn't calculated. Correlations that make electrons heavier are left out."], "values": {"plasma_frequency_eV": 6.25, "rms_fermi_velocity_1e5_m_per_s": 6.38, "resistivity_times_mean_free_path_1e-16_ohm_m2": 8.27, "lowest_plasma_frequency_eV": 6.1, "highest_plasma_frequency_eV": 6.52, "resistivity_times_mean_free_path_along_best_axis_1e-16_ohm_m2": 7.52, "resistivity_times_mean_free_path_along_worst_axis_1e-16_ohm_m2": 8.86}, "structure": {"cell": {"a": 8.114, "b": 3.737, "c": 5.853, "beta": 98.87}, "sites": [["Ni", "4i", 0.2838, 0, 0.8439], ["Cu", "4i", 0.1443, 0, 0.4337], ["Au", "2a", 0, 0, 0], ["Zn", "4i", 0.4183, 0, 0.2843]], "relaxed_in": "r²SCAN", "starting_structure": "a calculated one from the Alexandria database"}, "ground_state": {"method": "r²SCAN", "program": "dft", "energy_above_hull_meV_per_atom": 88, "magnetic_order": "none"}, "notes_on_the_results": {"notes": ["The plasma frequency is 6.52 eV along a, 6.12 along b and 6.10 normal to the ab plane, with a root mean square of 6.25. On their own k-mesh, these sums have 0.46 states per eV and atom at the Fermi level.", "The resistivity times λ is 7.52 × 10⁻¹⁶ Ω m² at 12° from a, 8.56 along b and 8.86 at 12° from the normal to the ab plane, with a harmonic mean of 8.27."]}, "run_times": {"this_property": ["r²SCAN single point with band energies, 6 runs (7 atoms, 576 k-points): from 9 s (bands at 224 k-points) to 22 s (bands at 846 k-points) on 16 vCPUs, summing to 93 s.", "BoltzTraP2, band interpolation and Boltzmann transport, 3 runs (7 atoms, 5 bands): from 9 s (224 irreducible k-points) to 18 s (1,691 irreducible k-points) on 4 vCPUs (AMD EPYC), summing to 37 s.", "Together these used 27 vCPU-minutes."]}}